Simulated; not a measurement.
{"material": "amorphous Ho₀.₇Si₀.₃O₁.₆₅ on 4H-SiC", "family": "amorphous insulators on GaN and silicon carbide", "design": {"channel": "4H-SiC", "host": "Ho", "guest": "Si", "share": 0.3, "nitrogen": 0}, "what": "one periodic stack of amorphous Ho₀.₇Si₀.₃O₁.₆₅ and 4H-SiC(0001), with two interfaces", "formula": "Ho26C120H24O73Si131", "method": "Quenched from the melt with the learned potential PET-MAD, and partly relaxed in r²SCAN (our DFT code) with the channel's inner planes held. The barriers use this stack's line-up, HSE06 edges for the channel, and dielectric-dependent PBE0 edges for the vibrating glass. The channel is two mirrored halves, whose backs are capped with hydrogen and face each other across a gap.", "check_against_measurements": {"summary": "Barriers for holes were compared with 18 photoemission values from three groups, mostly of simple oxides on GaN. A change of insulator within one group's values was 0.63 eV off, against 1.03 eV for predicting no change, but among the metal oxides alone it was hardly better than predicting no change. Barriers for electrons failed the same check (1.6 eV off, no better than no change), and oxynitrides, the interface's own dipole and the other properties are unchecked.", "properties": {"barrier for holes": {"bar": "missed, with an error in a change of 0.63 eV, where 0.5 was allowed and predicting no change gives 1.03", "least_change_taken_as_resolved": "0.65 eV"}}, "failed": {"barrier for electrons": "an error in a change of 1.63 eV, against a bar of 0.50 and 1.60 for predicting no change"}}, "known_limit": "Against 12 measured cases on GaN and SiC, ten of this method's conduction edges were within about 0.8 eV, as often high as low. MgO's was about 3 eV too low, and that of an oxide of Al and Ti 1.5 eV too high. So a change in the barrier for electrons between insulators was no better than predicting none. Where our DFT code holds a lanthanide's 4f shell in the core, it uses pslibrary's PAW files with an added f projector. That projector was set by agreement with VASP, so a repeat in VASP isn't wholly independent.", "caveats": ["The learned potential treated Ho as Y. DFT has Ho with its 4f shell in the core, so the edges leave out any 4f levels.", "By our own rule, a cell is partly crystallised if its cations' strongest Bragg peak is over half a perfect crystal's. Glassy ones have 0.15 to 0.4 of it, and some lie between.", "The hybrid's gaps of these glasses can miss those of real films by about 2 eV either way. Silica's is 9.9 eV against a measured 8.9 (Afanas'ev and Stesmans, 2000), and MgO's barriers on GaN are 2.3 eV for holes and 0.1 for electrons, against a measured 1.2 and 2.8 (Supardan and colleagues, 2019)."], "quench_ps": 13.8, "partly_crystallised": false, "strongest_bragg_peak_of_the_cations": 0.235, "barriers_ev": {"electrons": 1.259, "holes": 1.97}, "r2scan_gap_at_one_k_point_ev": 2.274, "largest_force_left_ev_angstrom": 0.046, "structure_from_learned_potential": {"lattice_angstrom": [[9.228, 5.328, 0.0], [-9.228, 5.328, 0.0], [0.0, 0.0, 44.988]], "sites_fractional": [["Si", 0.007, 0.5049, 0.6087], ["Si", 0.1724, 0.833, 0.6089], ["Si", 0.9995, 0.9968, 0.6101], ["Si", 0.1692, 0.3361, 0.6124], ["Si", 0.3368, 0.6681, 0.6101], ["Si", 0.3358, 0.167, 0.6124], ["Si", 0.5006, 0.4958, 0.6107], ["Si", 0.6686, 0.8354, 0.6095], ["Si", 0.5027, 0.0001, 0.6105], ["Si", 0.6645, 0.3324, 0.6089], ["Si", 0.8355, 0.6669, 0.6011], ["Si", 0.8362, 0.1636, 0.6103], ["C", 0.1713, 0.6679, 0.5946], ["C", 0.3367, 0.0023, 0.5961], ["C", 0.168, 0.1664, 0.5975], ["C", 0.3365, 0.5004, 0.5963], ["C", 0.5021, 0.8344, 0.5954], ["C", 0.4988, 0.3314, 0.5955], ["C", 0.6668, 0.6656, 0.5957], ["C", 0.8355, 0.9991, 0.5952], ["C", 0.6695, 0.1669, 0.5961], ["C", 0.8352, 0.4991, 0.595], ["C", 0.0039, 0.8331, 0.5947], ["C", 0.0016, 0.3339, 0.5963], ["Si", 0.1682, 0.6668, 0.553], ["Si", 0.3345, 0.001, 0.5538], ["Si", 0.1672, 0.1673, 0.5545], ["Si", 0.3334, 0.4995, 0.5541], ["Si", 0.5, 0.8339, 0.5536], ["Si", 0.4984, 0.3321, 0.5536], ["Si", 0.6656, 0.6663, 0.5527], ["Si", 0.8338, 0.0006, 0.5534], ["Si", 0.6667, 0.1661, 0.5537], ["Si", 0.8336, 0.4991, 0.5523], ["Si", 0.0013, 0.8341, 0.5523], ["Si", 0.0007, 0.3331, 0.5539], ["C", 0.1667, 0.5, 0.5393], ["C", 0.3333, 0.8333, 0.5393], ["C", 0.1667, 1.0, 0.5393], ["C", 0.3333, 0.3333, 0.5393], ["C", 0.5, 0.6667, 0.5393], ["C", 0.5, 0.1667, 0.5393], ["C", 0.6667, 0.5, 0.5393], ["C", 0.8333, 0.8333, 0.5393], ["C", 0.6667, 1.0, 0.5393], ["C", 0.8333, 0.3333, 0.5393], ["C", 0.0, 0.6667, 0.5393], ["C", 0.0, 0.1667, 0.5393], ["Si", 0.1667, 0.5, 0.4972], ["Si", 0.3333, 0.8333, 0.4972], ["Si", 0.1667, 1.0, 0.4972], ["Si", 0.3333, 0.3333, 0.4972], ["Si", 0.5, 0.6667, 0.4972], ["Si", 0.5, 0.1667, 0.4972], ["Si", 0.6667, 0.5, 0.4972], ["Si", 0.8333, 0.8333, 0.4972], ["Si", 0.6667, 1.0, 0.4972], ["Si", 0.8333, 0.3333, 0.4972], ["Si", 0.0, 0.6667, 0.4972], ["Si", 0.0, 0.1667, 0.4972], ["C", 0.1667, 0.6667, 0.4832], ["C", 0.3333, 0.0, 0.4832], ["C", 0.1667, 0.1667, 0.4832], ["C", 0.3333, 0.5, 0.4832], ["C", 0.5, 0.8333, 0.4832], ["C", 0.5, 0.3333, 0.4832], ["C", 0.6667, 0.6667, 0.4832], ["C", 0.8333, 0.0, 0.4832], ["C", 0.6667, 0.1667, 0.4832], ["C", 0.8333, 0.5, 0.4832], ["C", 0.0, 0.8333, 0.4832], ["C", 0.0, 0.3333, 0.4832], ["Si", 0.1667, 0.6667, 0.4412], ["Si", 0.3333, 0.0, 0.4412], ["Si", 0.1667, 0.1667, 0.4412], ["Si", 0.3333, 0.5, 0.4412], ["Si", 0.5, 0.8333, 0.4412], ["Si", 0.5, 0.3333, 0.4412], ["Si", 0.6667, 0.6667, 0.4412], ["Si", 0.8333, 0.0, 0.4412], ["Si", 0.6667, 0.1667, 0.4412], ["Si", 0.8333, 0.5, 0.4412], ["Si", 0.0, 0.8333, 0.4412], ["Si", 0.0, 0.3333, 0.4412], ["C", 1.0, 0.5, 0.4274], ["C", 0.1667, 0.8333, 0.4274], ["C", 0.0, 0.0, 0.4274], ["C", 0.1667, 0.3333, 0.4274], ["C", 0.3333, 0.6667, 0.4274], ["C", 0.3333, 0.1667, 0.4274], ["C", 0.5, 0.5, 0.4274], ["C", 0.6667, 0.8333, 0.4274], ["C", 0.5, 1.0, 0.4274], ["C", 0.6667, 0.3333, 0.4274], ["C", 0.8333, 0.6667, 0.4274], ["C", 0.8333, 0.1667, 0.4274], ["Si", 1.0, 0.5, 0.3853], ["Si", 0.1667, 0.8333, 0.3853], ["Si", 0.0, 0.0, 0.3853], ["Si", 0.1667, 0.3333, 0.3853], ["Si", 0.3333, 0.6667, 0.3853], ["Si", 0.3333, 0.1667, 0.3853], ["Si", 0.5, 0.5, 0.3853], ["Si", 0.6667, 0.8333, 0.3853], ["Si", 0.5, 1.0, 0.3853], ["Si", 0.6667, 0.3333, 0.3853], ["Si", 0.8333, 0.6667, 0.3853], ["Si", 0.8333, 0.1667, 0.3853], ["C", 0.1667, 0.6667, 0.3713], ["C", 0.3333, 0.0, 0.3713], ["C", 0.1667, 0.1667, 0.3713], ["C", 0.3333, 0.5, 0.3713], ["C", 0.5, 0.8333, 0.3713], ["C", 0.5, 0.3333, 0.3713], ["C", 0.6667, 0.6667, 0.3713], ["C", 0.8333, 0.0, 0.3713], ["C", 0.6667, 0.1667, 0.3713], ["C", 0.8333, 0.5, 0.3713], ["C", 0.0, 0.8333, 0.3713], ["C", 0.0, 0.3333, 0.3713], ["H", 0.1667, 0.6667, 0.3475], ["H", 0.3333, 0.0, 0.3475], ["H", 0.1667, 0.1667, 0.3475], ["H", 0.3333, 0.5, 0.3475], ["H", 0.5, 0.8333, 0.3475], ["H", 0.5, 0.3333, 0.3475], ["H", 0.6667, 0.6667, 0.3475], ["H", 0.8333, 0.0, 0.3475], ["H", 0.6667, 0.1667, 0.3475], ["H", 0.8333, 0.5, 0.3475], ["H", 0.0, 0.8333, 0.3475], ["H", 0.0, 0.3333, 0.3475], ["Si", 0.0008, 0.5035, 0.9992], ["Si", 0.1705, 0.8376, 0.9996], ["Si", 0.997, 0.9991, 0.0013], ["Si", 0.1567, 0.331, 0.9997], ["Si", 0.3315, 0.6712, 0.9993], ["Si", 0.3285, 0.1687, 0.9985], ["Si", 0.4878, 0.4971, 0.0001], ["Si", 0.6666, 0.8378, 0.0013], ["Si", 0.4997, 0.004, 0.999], ["Si", 0.666, 0.3352, 0.9972], ["Si", 0.8354, 0.6682, 0.9992], ["Si", 0.8296, 0.1599, 0.0026], ["C", 0.1663, 0.6697, 0.0139], ["C", 0.3338, 0.0051, 0.0135], ["C", 0.1635, 0.1673, 0.0136], ["C", 0.325, 0.5, 0.0139], ["C", 0.4993, 0.836, 0.0136], ["C", 0.4982, 0.3337, 0.0122], ["C", 0.6632, 0.6657, 0.0124], ["C", 0.8323, 0.9972, 0.0163], ["C", 0.6659, 0.1697, 0.0132], ["C", 0.8312, 0.5002, 0.0127], ["C", 0.0009, 0.8342, 0.0137], ["C", 0.994, 0.3326, 0.0143], ["Si", 0.1667, 0.6671, 0.0558], ["Si", 0.3334, 0.0011, 0.0556], ["Si", 0.1664, 0.1668, 0.0559], ["Si", 0.3316, 0.5001, 0.0558], ["Si", 0.4996, 0.8337, 0.0558], ["Si", 0.5, 0.333, 0.0552], ["Si", 0.666, 0.6663, 0.0555], ["Si", 0.8332, 0.9993, 0.0572], ["Si", 0.6663, 0.1679, 0.0557], ["Si", 0.8326, 0.4996, 0.0553], ["Si", 0.0004, 0.8333, 0.0559], ["Si", 0.9993, 0.3336, 0.0561], ["C", 0.1667, 0.5, 0.0698], ["C", 0.3333, 0.8333, 0.0698], ["C", 0.1667, 1.0, 0.0698], ["C", 0.3333, 0.3333, 0.0698], ["C", 0.5, 0.6667, 0.0698], ["C", 0.5, 0.1667, 0.0698], ["C", 0.6667, 0.5, 0.0698], ["C", 0.8333, 0.8333, 0.0698], ["C", 0.6667, 1.0, 0.0698], ["C", 0.8333, 0.3333, 0.0698], ["C", 0.0, 0.6667, 0.0698], ["C", 0.0, 0.1667, 0.0698], ["Si", 0.1667, 0.5, 0.1119], ["Si", 0.3333, 0.8333, 0.1119], ["Si", 0.1667, 1.0, 0.1119], ["Si", 0.3333, 0.3333, 0.1119], ["Si", 0.5, 0.6667, 0.1119], ["Si", 0.5, 0.1667, 0.1119], ["Si", 0.6667, 0.5, 0.1119], ["Si", 0.8333, 0.8333, 0.1119], ["Si", 0.6667, 1.0, 0.1119], ["Si", 0.8333, 0.3333, 0.1119], ["Si", 0.0, 0.6667, 0.1119], ["Si", 0.0, 0.1667, 0.1119], ["C", 0.1667, 0.6667, 0.126], ["C", 0.3333, 0.0, 0.126], ["C", 0.1667, 0.1667, 0.126], ["C", 0.3333, 0.5, 0.126], ["C", 0.5, 0.8333, 0.126], ["C", 0.5, 0.3333, 0.126], ["C", 0.6667, 0.6667, 0.126], ["C", 0.8333, 0.0, 0.126], ["C", 0.6667, 0.1667, 0.126], ["C", 0.8333, 0.5, 0.126], ["C", 0.0, 0.8333, 0.126], ["C", 0.0, 0.3333, 0.126], ["Si", 0.1667, 0.6667, 0.1679], ["Si", 0.3333, 0.0, 0.1679], ["Si", 0.1667, 0.1667, 0.1679], ["Si", 0.3333, 0.5, 0.1679], ["Si", 0.5, 0.8333, 0.1679], ["Si", 0.5, 0.3333, 0.1679], ["Si", 0.6667, 0.6667, 0.1679], ["Si", 0.8333, 0.0, 0.1679], ["Si", 0.6667, 0.1667, 0.1679], ["Si", 0.8333, 0.5, 0.1679], ["Si", 0.0, 0.8333, 0.1679], ["Si", 0.0, 0.3333, 0.1679], ["C", 1.0, 0.5, 0.1818], ["C", 0.1667, 0.8333, 0.1818], ["C", 0.0, 0.0, 0.1818], ["C", 0.1667, 0.3333, 0.1818], ["C", 0.3333, 0.6667, 0.1818], ["C", 0.3333, 0.1667, 0.1818], ["C", 0.5, 0.5, 0.1818], ["C", 0.6667, 0.8333, 0.1818], ["C", 0.5, 1.0, 0.1818], ["C", 0.6667, 0.3333, 0.1818], ["C", 0.8333, 0.6667, 0.1818], ["C", 0.8333, 0.1667, 0.1818], ["Si", 1.0, 0.5, 0.2239], ["Si", 0.1667, 0.8333, 0.2239], ["Si", 0.0, 0.0, 0.2239], ["Si", 0.1667, 0.3333, 0.2239], ["Si", 0.3333, 0.6667, 0.2239], ["Si", 0.3333, 0.1667, 0.2239], ["Si", 0.5, 0.5, 0.2239], ["Si", 0.6667, 0.8333, 0.2239], ["Si", 0.5, 1.0, 0.2239], ["Si", 0.6667, 0.3333, 0.2239], ["Si", 0.8333, 0.6667, 0.2239], ["Si", 0.8333, 0.1667, 0.2239], ["C", 0.1667, 0.6667, 0.2379], ["C", 0.3333, 0.0, 0.2379], ["C", 0.1667, 0.1667, 0.2379], ["C", 0.3333, 0.5, 0.2379], ["C", 0.5, 0.8333, 0.2379], ["C", 0.5, 0.3333, 0.2379], ["C", 0.6667, 0.6667, 0.2379], ["C", 0.8333, 0.0, 0.2379], ["C", 0.6667, 0.1667, 0.2379], ["C", 0.8333, 0.5, 0.2379], ["C", 0.0, 0.8333, 0.2379], ["C", 0.0, 0.3333, 0.2379], ["H", 0.1667, 0.6667, 0.2617], ["H", 0.3333, 0.0, 0.2617], ["H", 0.1667, 0.1667, 0.2617], ["H", 0.3333, 0.5, 0.2617], ["H", 0.5, 0.8333, 0.2617], ["H", 0.5, 0.3333, 0.2617], ["H", 0.6667, 0.6667, 0.2617], ["H", 0.8333, 0.0, 0.2617], ["H", 0.6667, 0.1667, 0.2617], ["H", 0.8333, 0.5, 0.2617], ["H", 0.0, 0.8333, 0.2617], ["H", 0.0, 0.3333, 0.2617], ["Si", 0.1945, 0.3648, 0.8206], ["Ho", 0.9165, 0.3123, 0.9369], ["O", 0.6675, 0.3439, 0.6447], ["O", 0.1671, 0.0576, 0.912], ["O", 0.6885, 0.8571, 0.9639], ["O", 0.3506, 0.9367, 0.6977], ["O", 0.7282, 0.2957, 0.8301], ["O", 0.3371, 0.6738, 0.6464], ["Si", 0.9317, 0.0924, 0.7568], ["O", 0.0404, 0.3698, 0.8211], ["O", 0.1638, 0.2111, 0.835], ["Ho", 0.4717, 0.5013, 0.8743], ["O", 0.352, 0.8325, 0.8501], ["Ho", 0.5054, 0.6584, 0.6765], ["O", 0.8826, 0.0973, 0.9166], ["O", 0.3092, 0.6189, 0.7057], ["Ho", 0.7277, 0.9257, 0.8771], ["O", 0.5471, 0.9676, 0.8916], ["O", 0.4806, 0.6644, 0.7705], ["O", 0.9912, 0.3923, 0.7068], ["O", 0.135, 0.3238, 0.9637], ["O", 0.9316, 0.5848, 0.8571], ["Ho", 0.4511, 0.73, 0.8172], ["O", 0.1853, 0.6677, 0.8086], ["O", 0.0773, 0.384, 0.8995], ["O", 0.3199, 0.4998, 0.8404], ["O", 0.5016, 0.007, 0.9634], ["Ho", 0.7927, 0.1476, 0.8082], ["O", 0.1738, 0.8326, 0.6447], ["O", 0.6667, 0.8313, 0.6451], ["Ho", 0.0774, 0.1785, 0.8832], ["O", 0.8437, 0.6768, 0.9629], ["O", 0.9383, 0.737, 0.7962], ["O", 0.3147, 0.1776, 0.9621], ["O", 0.5721, 0.8948, 0.6957], ["O", 0.6772, 0.5465, 0.7883], ["O", 0.6241, 0.713, 0.85], ["O", 0.6107, 0.9662, 0.8356], ["Si", 0.8406, 0.9867, 0.9454], ["Si", 0.2372, 0.7981, 0.7847], ["Ho", 0.1277, 0.7842, 0.8553], ["O", 0.7652, 0.4851, 0.6987], ["O", 0.6305, 0.475, 0.9117], ["Si", 0.8356, 0.6135, 0.7723], ["O", 0.5066, 0.0026, 0.6469], ["Ho", 0.6461, 0.6493, 0.9388], ["O", 0.4159, 0.882, 0.7821], ["O", 0.3343, 0.6826, 0.9626], ["O", 0.1723, 0.7941, 0.9028], ["O", 0.8216, 0.8533, 0.9186], ["Ho", 0.1622, 0.9865, 0.6772], ["Ho", 0.7598, 0.292, 0.7381], ["O", 0.8371, 0.1547, 0.647], ["Si", 0.5133, 0.0008, 0.683], ["Ho", 0.2765, 0.4922, 0.9338], ["O", 0.1711, 0.3485, 0.6482], ["Ho", 0.0284, 0.8319, 0.931], ["O", 0.2504, 0.4, 0.7862], ["O", 0.4765, 0.1218, 0.8517], ["O", 0.7448, 0.7305, 0.6917], ["O", 0.758, 0.317, 0.9057], ["Ho", 0.9088, 0.3771, 0.8638], ["O", 0.9767, 0.8781, 0.85], ["O", 0.343, 0.1685, 0.6493], ["Ho", 0.175, 0.3458, 0.6956], ["O", 0.0066, 0.504, 0.9634], ["Si", 0.4959, 0.9818, 0.858], ["O", 0.4706, 0.2621, 0.8038], ["Si", 0.567, 0.2775, 0.833], ["O", 0.9884, 0.9687, 0.6455], ["O", 0.8802, 0.4879, 0.7676], ["O", 0.9355, 0.2498, 0.7645], ["O", 0.2178, 0.935, 0.7936], ["O", 0.5102, 0.4953, 0.6469], ["Ho", 0.1695, 0.6754, 0.6793], ["O", 0.8268, 0.1251, 0.9666], ["O", 0.6469, 0.1427, 0.7722], ["O", 0.0886, 0.1053, 0.7607], ["O", 0.4669, 0.1941, 0.9169], ["O", 0.8326, 0.6823, 0.7409], ["Ho", 0.8424, 0.34, 0.67], ["O", 0.6715, 0.3356, 0.9596], ["Ho", 0.4361, 0.1099, 0.7702], ["Si", 0.6317, 0.3315, 0.9231], ["O", 0.4756, 0.6483, 0.9091], ["O", 0.6256, 0.1685, 0.6946], ["O", 0.5925, 0.4214, 0.8504], ["O", 0.0797, 0.116, 0.6954], ["O", 0.193, 0.7142, 0.7527], ["Ho", 0.8358, 0.9772, 0.6813], ["O", 0.0087, 0.5198, 0.6449], ["O", 0.8296, 0.0332, 0.7281], ["O", 0.8511, 0.9965, 0.7881], ["O", 0.3112, 0.3249, 0.9086], ["O", 0.5264, 0.2886, 0.7387], ["Ho", 0.7841, 0.6461, 0.8349], ["O", 0.0092, 0.7498, 0.6947], ["O", 0.8789, 0.1367, 0.858], ["O", 0.1839, 0.8486, 0.9634], ["Ho", 0.0858, 0.4824, 0.7737], ["Si", 0.315, 0.1888, 0.926], ["Ho", 0.5268, 0.3396, 0.6846], ["O", 0.4173, 0.4396, 0.7086], ["Ho", 0.3736, 0.8632, 0.9299], ["O", 0.9787, 0.9914, 0.9641], ["Si", 0.8398, 0.6622, 0.705], ["Ho", 0.4349, 0.785, 0.7384], ["O", 0.4626, 0.4936, 0.9642], ["Ho", 0.4691, 0.4509, 0.7623], ["Ho", 0.0468, 0.9899, 0.8045]]}, "structure_after_r2scan": {"lattice_angstrom": [[9.228, 5.328, 0.0], [-9.228, 5.328, 0.0], [0.0, 0.0, 44.988]], "sites_fractional": [["Si", 0.0067, 0.5044, 0.609], ["Si", 0.1718, 0.8322, 0.6088], ["Si", 0.9989, 0.9957, 0.6101], ["Si", 0.1687, 0.3355, 0.6123], ["Si", 0.3369, 0.6676, 0.61], ["Si", 0.3353, 0.1659, 0.6125], ["Si", 0.5008, 0.4951, 0.6107], ["Si", 0.6681, 0.8347, 0.6095], ["Si", 0.5023, 0.9992, 0.6104], ["Si", 0.6638, 0.3309, 0.6091], ["Si", 0.8351, 0.6666, 0.6015], ["Si", 0.8355, 0.1629, 0.6104], ["C", 0.1708, 0.667, 0.5947], ["C", 0.3365, 0.0016, 0.5962], ["C", 0.1676, 0.1659, 0.5977], ["C", 0.3362, 0.4997, 0.5964], ["C", 0.5019, 0.834, 0.5954], ["C", 0.4986, 0.3305, 0.5957], ["C", 0.6666, 0.6652, 0.5956], ["C", 0.8353, 0.9987, 0.5953], ["C", 0.669, 0.1658, 0.5961], ["C", 0.8348, 0.4986, 0.5953], ["C", 0.0036, 0.8326, 0.5947], ["C", 0.0012, 0.3335, 0.5965], ["Si", 0.1681, 0.6666, 0.5532], ["Si", 0.3345, 0.0008, 0.554], ["Si", 0.1671, 0.1671, 0.5546], ["Si", 0.3334, 0.4993, 0.5542], ["Si", 0.5001, 0.8338, 0.5536], ["Si", 0.4983, 0.3318, 0.5537], ["Si", 0.6657, 0.6662, 0.5527], ["Si", 0.8337, 0.0005, 0.5535], ["Si", 0.6666, 0.1658, 0.5538], ["Si", 0.8335, 0.4991, 0.5525], ["Si", 0.0011, 0.8338, 0.5524], ["Si", 0.0006, 0.3331, 0.5541], ["C", 0.1667, 0.5, 0.5393], ["C", 0.3333, 0.8333, 0.5393], ["C", 0.1667, 1.0, 0.5393], ["C", 0.3333, 0.3333, 0.5393], ["C", 0.5, 0.6667, 0.5393], ["C", 0.5, 0.1667, 0.5393], ["C", 0.6667, 0.5, 0.5393], ["C", 0.8333, 0.8333, 0.5393], ["C", 0.6667, 1.0, 0.5393], ["C", 0.8333, 0.3333, 0.5393], ["C", 0.0, 0.6667, 0.5393], ["C", 0.0, 0.1667, 0.5393], ["Si", 0.1667, 0.5, 0.4972], ["Si", 0.3333, 0.8333, 0.4972], ["Si", 0.1667, 1.0, 0.4972], ["Si", 0.3333, 0.3333, 0.4972], ["Si", 0.5, 0.6667, 0.4972], ["Si", 0.5, 0.1667, 0.4972], ["Si", 0.6667, 0.5, 0.4972], ["Si", 0.8333, 0.8333, 0.4972], ["Si", 0.6667, 1.0, 0.4972], ["Si", 0.8333, 0.3333, 0.4972], ["Si", 0.0, 0.6667, 0.4972], ["Si", 0.0, 0.1667, 0.4972], ["C", 0.1667, 0.6667, 0.4832], ["C", 0.3333, 0.0, 0.4832], ["C", 0.1667, 0.1667, 0.4832], ["C", 0.3333, 0.5, 0.4832], ["C", 0.5, 0.8333, 0.4832], ["C", 0.5, 0.3333, 0.4832], ["C", 0.6667, 0.6667, 0.4832], ["C", 0.8333, 0.0, 0.4832], ["C", 0.6667, 0.1667, 0.4832], ["C", 0.8333, 0.5, 0.4832], ["C", 0.0, 0.8333, 0.4832], ["C", 0.0, 0.3333, 0.4832], ["Si", 0.1667, 0.6667, 0.4412], ["Si", 0.3333, 0.0, 0.4412], ["Si", 0.1667, 0.1667, 0.4412], ["Si", 0.3333, 0.5, 0.4412], ["Si", 0.5, 0.8333, 0.4412], ["Si", 0.5, 0.3333, 0.4412], ["Si", 0.6667, 0.6667, 0.4412], ["Si", 0.8333, 0.0, 0.4412], ["Si", 0.6667, 0.1667, 0.4412], ["Si", 0.8333, 0.5, 0.4412], ["Si", 0.0, 0.8333, 0.4412], ["Si", 0.0, 0.3333, 0.4412], ["C", 1.0, 0.5, 0.4274], ["C", 0.1667, 0.8333, 0.4274], ["C", 0.0, 0.0, 0.4274], ["C", 0.1667, 0.3333, 0.4274], ["C", 0.3333, 0.6667, 0.4274], ["C", 0.3333, 0.1667, 0.4274], ["C", 0.5, 0.5, 0.4274], ["C", 0.6667, 0.8333, 0.4274], ["C", 0.5, 1.0, 0.4274], ["C", 0.6667, 0.3333, 0.4274], ["C", 0.8333, 0.6667, 0.4274], ["C", 0.8333, 0.1667, 0.4274], ["Si", 1.0, 0.5, 0.3853], ["Si", 0.1667, 0.8333, 0.3853], ["Si", 0.0, 0.0, 0.3853], ["Si", 0.1667, 0.3333, 0.3853], ["Si", 0.3333, 0.6667, 0.3853], ["Si", 0.3333, 0.1667, 0.3853], ["Si", 0.5, 0.5, 0.3853], ["Si", 0.6667, 0.8333, 0.3853], ["Si", 0.5, 1.0, 0.3853], ["Si", 0.6667, 0.3333, 0.3853], ["Si", 0.8333, 0.6667, 0.3853], ["Si", 0.8333, 0.1667, 0.3853], ["C", 0.1667, 0.6667, 0.3713], ["C", 0.3333, 0.0, 0.3713], ["C", 0.1667, 0.1667, 0.3713], ["C", 0.3333, 0.5, 0.3713], ["C", 0.5, 0.8333, 0.3713], ["C", 0.5, 0.3333, 0.3713], ["C", 0.6667, 0.6667, 0.3713], ["C", 0.8333, 0.0, 0.3713], ["C", 0.6667, 0.1667, 0.3713], ["C", 0.8333, 0.5, 0.3713], ["C", 0.0, 0.8333, 0.3713], ["C", 0.0, 0.3333, 0.3713], ["H", 0.1667, 0.6667, 0.3475], ["H", 0.3333, 0.0, 0.3475], ["H", 0.1667, 0.1667, 0.3475], ["H", 0.3333, 0.5, 0.3475], ["H", 0.5, 0.8333, 0.3475], ["H", 0.5, 0.3333, 0.3475], ["H", 0.6667, 0.6667, 0.3475], ["H", 0.8333, 0.0, 0.3475], ["H", 0.6667, 0.1667, 0.3475], ["H", 0.8333, 0.5, 0.3475], ["H", 0.0, 0.8333, 0.3475], ["H", 0.0, 0.3333, 0.3475], ["Si", 0.9999, 0.5019, 0.999], ["Si", 0.1703, 0.8367, 0.9994], ["Si", 0.9977, 0.9986, 0.0012], ["Si", 0.1576, 0.3307, 0.9995], ["Si", 0.3314, 0.6696, 0.999], ["Si", 0.3292, 0.1682, 0.9984], ["Si", 0.4891, 0.4969, 0.9998], ["Si", 0.6669, 0.8368, 0.0009], ["Si", 0.4992, 0.0026, 0.9988], ["Si", 0.6662, 0.3343, 0.9973], ["Si", 0.8359, 0.6673, 0.999], ["Si", 0.8299, 0.1591, 0.0022], ["C", 0.1662, 0.6686, 0.0135], ["C", 0.3337, 0.0043, 0.0133], ["C", 0.164, 0.1668, 0.0134], ["C", 0.3261, 0.4996, 0.0137], ["C", 0.4993, 0.8348, 0.0133], ["C", 0.4985, 0.3333, 0.0121], ["C", 0.6639, 0.6654, 0.0122], ["C", 0.8325, 0.9967, 0.016], ["C", 0.6659, 0.1685, 0.0129], ["C", 0.8312, 0.4994, 0.0128], ["C", 0.0011, 0.8337, 0.0136], ["C", 0.9945, 0.3317, 0.0141], ["Si", 0.1666, 0.6669, 0.0555], ["Si", 0.3334, 0.001, 0.0554], ["Si", 0.1664, 0.1666, 0.0557], ["Si", 0.3315, 0.5, 0.0557], ["Si", 0.4996, 0.8333, 0.0556], ["Si", 0.5, 0.3329, 0.0551], ["Si", 0.6661, 0.6662, 0.0553], ["Si", 0.8332, 0.9992, 0.057], ["Si", 0.6664, 0.1676, 0.0555], ["Si", 0.8327, 0.4994, 0.0552], ["Si", 0.0005, 0.8332, 0.0558], ["Si", 0.9991, 0.3333, 0.0559], ["C", 0.1667, 0.5, 0.0698], ["C", 0.3333, 0.8333, 0.0698], ["C", 0.1667, 1.0, 0.0698], ["C", 0.3333, 0.3333, 0.0698], ["C", 0.5, 0.6667, 0.0698], ["C", 0.5, 0.1667, 0.0698], ["C", 0.6667, 0.5, 0.0698], ["C", 0.8333, 0.8333, 0.0698], ["C", 0.6667, 1.0, 0.0698], ["C", 0.8333, 0.3333, 0.0698], ["C", 0.0, 0.6667, 0.0698], ["C", 0.0, 0.1667, 0.0698], ["Si", 0.1667, 0.5, 0.1119], ["Si", 0.3333, 0.8333, 0.1119], ["Si", 0.1667, 1.0, 0.1119], ["Si", 0.3333, 0.3333, 0.1119], ["Si", 0.5, 0.6667, 0.1119], ["Si", 0.5, 0.1667, 0.1119], ["Si", 0.6667, 0.5, 0.1119], ["Si", 0.8333, 0.8333, 0.1119], ["Si", 0.6667, 1.0, 0.1119], ["Si", 0.8333, 0.3333, 0.1119], ["Si", 0.0, 0.6667, 0.1119], ["Si", 0.0, 0.1667, 0.1119], ["C", 0.1667, 0.6667, 0.126], ["C", 0.3333, 0.0, 0.126], ["C", 0.1667, 0.1667, 0.126], ["C", 0.3333, 0.5, 0.126], ["C", 0.5, 0.8333, 0.126], ["C", 0.5, 0.3333, 0.126], ["C", 0.6667, 0.6667, 0.126], ["C", 0.8333, 0.0, 0.126], ["C", 0.6667, 0.1667, 0.126], ["C", 0.8333, 0.5, 0.126], ["C", 0.0, 0.8333, 0.126], ["C", 0.0, 0.3333, 0.126], ["Si", 0.1667, 0.6667, 0.1679], ["Si", 0.3333, 0.0, 0.1679], ["Si", 0.1667, 0.1667, 0.1679], ["Si", 0.3333, 0.5, 0.1679], ["Si", 0.5, 0.8333, 0.1679], ["Si", 0.5, 0.3333, 0.1679], ["Si", 0.6667, 0.6667, 0.1679], ["Si", 0.8333, 0.0, 0.1679], ["Si", 0.6667, 0.1667, 0.1679], ["Si", 0.8333, 0.5, 0.1679], ["Si", 0.0, 0.8333, 0.1679], ["Si", 0.0, 0.3333, 0.1679], ["C", 1.0, 0.5, 0.1818], ["C", 0.1667, 0.8333, 0.1818], ["C", 0.0, 0.0, 0.1818], ["C", 0.1667, 0.3333, 0.1818], ["C", 0.3333, 0.6667, 0.1818], ["C", 0.3333, 0.1667, 0.1818], ["C", 0.5, 0.5, 0.1818], ["C", 0.6667, 0.8333, 0.1818], ["C", 0.5, 1.0, 0.1818], ["C", 0.6667, 0.3333, 0.1818], ["C", 0.8333, 0.6667, 0.1818], ["C", 0.8333, 0.1667, 0.1818], ["Si", 1.0, 0.5, 0.2239], ["Si", 0.1667, 0.8333, 0.2239], ["Si", 0.0, 0.0, 0.2239], ["Si", 0.1667, 0.3333, 0.2239], ["Si", 0.3333, 0.6667, 0.2239], ["Si", 0.3333, 0.1667, 0.2239], ["Si", 0.5, 0.5, 0.2239], ["Si", 0.6667, 0.8333, 0.2239], ["Si", 0.5, 1.0, 0.2239], ["Si", 0.6667, 0.3333, 0.2239], ["Si", 0.8333, 0.6667, 0.2239], ["Si", 0.8333, 0.1667, 0.2239], ["C", 0.1667, 0.6667, 0.2379], ["C", 0.3333, 0.0, 0.2379], ["C", 0.1667, 0.1667, 0.2379], ["C", 0.3333, 0.5, 0.2379], ["C", 0.5, 0.8333, 0.2379], ["C", 0.5, 0.3333, 0.2379], ["C", 0.6667, 0.6667, 0.2379], ["C", 0.8333, 0.0, 0.2379], ["C", 0.6667, 0.1667, 0.2379], ["C", 0.8333, 0.5, 0.2379], ["C", 0.0, 0.8333, 0.2379], ["C", 0.0, 0.3333, 0.2379], ["H", 0.1667, 0.6667, 0.2617], ["H", 0.3333, 0.0, 0.2617], ["H", 0.1667, 0.1667, 0.2617], ["H", 0.3333, 0.5, 0.2617], ["H", 0.5, 0.8333, 0.2617], ["H", 0.5, 0.3333, 0.2617], ["H", 0.6667, 0.6667, 0.2617], ["H", 0.8333, 0.0, 0.2617], ["H", 0.6667, 0.1667, 0.2617], ["H", 0.8333, 0.5, 0.2617], ["H", 0.0, 0.8333, 0.2617], ["H", 0.0, 0.3333, 0.2617], ["Si", 0.1951, 0.3575, 0.8203], ["Ho", 0.9249, 0.3116, 0.9366], ["O", 0.6659, 0.3382, 0.6449], ["O", 0.1694, 0.0545, 0.912], ["O", 0.6898, 0.8553, 0.9634], ["O", 0.3484, 0.9328, 0.697], ["O", 0.7291, 0.2845, 0.8307], ["O", 0.3383, 0.6733, 0.6463], ["Si", 0.9294, 0.0848, 0.7566], ["O", 0.042, 0.3651, 0.8214], ["O", 0.161, 0.2026, 0.8346], ["Ho", 0.4768, 0.4976, 0.8736], ["O", 0.3506, 0.8223, 0.8494], ["Ho", 0.5051, 0.6562, 0.6758], ["O", 0.8867, 0.0948, 0.9163], ["O", 0.3079, 0.6132, 0.7047], ["Ho", 0.7262, 0.917, 0.8772], ["O", 0.5442, 0.9538, 0.8917], ["O", 0.478, 0.6551, 0.77], ["O", 0.9861, 0.3772, 0.7074], ["O", 0.1381, 0.3263, 0.9633], ["O", 0.9316, 0.5739, 0.8562], ["Ho", 0.4505, 0.7223, 0.8164], ["O", 0.1832, 0.6618, 0.8079], ["O", 0.0806, 0.3778, 0.899], ["O", 0.324, 0.4932, 0.8396], ["O", 0.4988, 0.003, 0.9631], ["Ho", 0.7952, 0.1385, 0.8088], ["O", 0.1721, 0.8313, 0.6446], ["O", 0.6659, 0.8302, 0.6451], ["Ho", 0.0784, 0.175, 0.883], ["O", 0.8451, 0.676, 0.9626], ["O", 0.9343, 0.7271, 0.7947], ["O", 0.3164, 0.1776, 0.9619], ["O", 0.5684, 0.8888, 0.6958], ["O", 0.6735, 0.534, 0.7879], ["O", 0.6292, 0.7061, 0.85], ["O", 0.6107, 0.956, 0.8357], ["Si", 0.8423, 0.9847, 0.9452], ["Si", 0.2375, 0.7906, 0.7834], ["Ho", 0.1261, 0.7725, 0.8557], ["O", 0.765, 0.4835, 0.6968], ["O", 0.6356, 0.4734, 0.9115], ["Si", 0.8304, 0.6007, 0.7712], ["O", 0.5065, 0.0001, 0.6469], ["Ho", 0.6497, 0.6466, 0.9383], ["O", 0.4162, 0.8719, 0.7817], ["O", 0.3341, 0.6783, 0.962], ["O", 0.1689, 0.7872, 0.9028], ["O", 0.8231, 0.8504, 0.9182], ["Ho", 0.1594, 0.9843, 0.6768], ["Ho", 0.7656, 0.2739, 0.7379], ["O", 0.8367, 0.1549, 0.6472], ["Si", 0.5122, 0.9971, 0.683], ["Ho", 0.2842, 0.4896, 0.9333], ["O", 0.1701, 0.3485, 0.6481], ["Ho", 0.029, 0.8305, 0.931], ["O", 0.2486, 0.3923, 0.7856], ["O", 0.4779, 0.1124, 0.8527], ["O", 0.7473, 0.7317, 0.6909], ["O", 0.7634, 0.3148, 0.9062], ["Ho", 0.908, 0.3675, 0.8638], ["O", 0.9811, 0.8642, 0.8483], ["O", 0.3402, 0.1654, 0.6496], ["Ho", 0.1746, 0.3435, 0.695], ["O", 0.0032, 0.4996, 0.9631], ["Si", 0.4945, 0.9703, 0.8581], ["O", 0.4715, 0.2466, 0.8042], ["Si", 0.5679, 0.2669, 0.8335], ["O", 0.9879, 0.9671, 0.6456], ["O", 0.8779, 0.477, 0.7663], ["O", 0.9362, 0.2425, 0.7657], ["O", 0.2173, 0.9288, 0.7898], ["O", 0.5098, 0.4936, 0.647], ["Ho", 0.1732, 0.6783, 0.6785], ["O", 0.8291, 0.1249, 0.966], ["O", 0.6497, 0.1327, 0.7729], ["O", 0.0843, 0.0936, 0.7598], ["O", 0.4708, 0.1924, 0.9168], ["O", 0.8225, 0.6693, 0.7401], ["Ho", 0.8427, 0.3396, 0.6701], ["O", 0.6716, 0.3351, 0.9597], ["Ho", 0.4415, 0.1042, 0.7698], ["Si", 0.6362, 0.3298, 0.9233], ["O", 0.4816, 0.6426, 0.9085], ["O", 0.6266, 0.1638, 0.6946], ["O", 0.5946, 0.4132, 0.8501], ["O", 0.0766, 0.1142, 0.6948], ["O", 0.1951, 0.7018, 0.7519], ["Ho", 0.8355, 0.9763, 0.6808], ["O", 0.009, 0.5183, 0.6454], ["O", 0.8266, 0.0365, 0.7278], ["O", 0.85, 0.9868, 0.7877], ["O", 0.3153, 0.3222, 0.9082], ["O", 0.5256, 0.2802, 0.7381], ["Ho", 0.7865, 0.6371, 0.834], ["O", 0.0097, 0.748, 0.6946], ["O", 0.8786, 0.1272, 0.858], ["O", 0.1833, 0.8474, 0.9631], ["Ho", 0.0843, 0.4759, 0.7741], ["Si", 0.3183, 0.1862, 0.9258], ["Ho", 0.5285, 0.3361, 0.6847], ["O", 0.4188, 0.4365, 0.7088], ["Ho", 0.3695, 0.8577, 0.9306], ["O", 0.9802, 0.9894, 0.9639], ["Si", 0.8389, 0.6591, 0.7041], ["Ho", 0.4321, 0.7741, 0.738], ["O", 0.4658, 0.4954, 0.9638], ["Ho", 0.4675, 0.4439, 0.761], ["Ho", 0.0456, 0.9769, 0.803]]}, "definitions": "The barrier for holes is the channel's valence edge less the insulator's, and that for electrons is the insulator's conduction edge less the channel's. By our own rule, the glass's valence edge passes over one filled level for every 20 anions, which in oxides usually puts it 0.2 to 0.7 eV under the highest, and with nitrogen can put it further. Its conduction edge passes over up to as many empty levels that are spread over fewer than ten atoms.", "run_times": ["r²SCAN and HSE06 on the channel's crystal in our DFT code (8 atoms): 8 s on 16 vCPUs (Intel Xeon).", "melt, quench and vibrations of the glass with PET-MAD, 6 runs (106 atoms): 1,112 to 1,254 s each on 4 vCPUs (Intel Xeon).", "r²SCAN relaxation of the glass in our DFT code, 6 runs (106 atoms): 149 to 570 s each on 16 vCPUs (Intel Xeon).", "levels of the glass in our DFT code, once with HSE06 and twice with dielectric-dependent PBE0, 6 runs (106 atoms): 219 to 555 s each on 16 vCPUs (AMD EPYC, Intel Xeon).", "melt and quench of the insulator on the channel with PET-MAD, 10 runs (278 atoms): 592 to 1,473 s each on 16 vCPUs (AMD EPYC, Intel Xeon).", "r²SCAN relaxation of the stack in our DFT code, 10 runs (374 atoms): 213 to 825 s each on 16 vCPUs (AMD EPYC, Intel Xeon)."]}